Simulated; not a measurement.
{"formula": "PtTeCl", "space_group": "P4_2/mmc", "property": "relaxed structure and formation energy", "method": {"name": "r²SCAN+rVV10", "program": "our DFT code"}, "notes": ["A learned potential took the relaxation's first steps, and DFT finished it. No distortion of lower symmetry was looked for, except any that an order of spins or orbitals brings, so the crystal may be unstable against one.", "The values with spin–orbit coupling rest on a further run, with no atom moved. All the others leave it out. In our tests on six compounds, our DFT code and VASP differed by 0.01 eV per atom on average in the coupling's effect on the formation energy.", "The hull is built from a list of measured and predicted phases of these elements, in the same method. Most of those were relaxed by a learned potential and then loosely by DFT, which in a few left the potential's cell as it was.", "In our tests the cohesive energies of 22 transition metals missed by 0.4 eV per atom on average, and a compound carries its elements' errors in proportion.", "The states at the Fermi level are averaged over about 0.1 eV.", "The formation energy is relative to fcc Pt, trigonal Te and Cl₂ molecules.", "Our list of phases has no other structure of this formula, so none was compared."], "structure": {"cell": {"a": 7.389, "c": 5.647}, "sites": [["Pt", "4j", 0.2572, 0, 0], ["Te", "4l", 0.2363, 0, 0.5], ["Cl", "4k", 0.2296, 0.5, 0.5]], "relaxed_in": "r²SCAN+rVV10", "before_relaxation": {"source": "a calculated one from the Open Quantum Materials Database", "space_group": "P4_2/mmc", "cell": {"a": 7.58, "c": 5.707}, "sites": [["Pt", "4j", 0.2555, 0, 0], ["Te", "4l", 0.2296, 0, 0.5], ["Cl", "4k", 0.219, 0.5, 0.5]]}}, "values": {"formation_energy_eV_per_atom": -0.572, "energy_above_hull_meV_per_atom": 0, "cohesive_energy_eV_per_atom": 3.89, "band_gap_eV": 0.0, "states_at_fermi_level_per_eV_per_atom": 0.25, "unenhanced_sommerfeld_coefficient_mJ_per_K2_per_mol_of_atoms": 0.59, "density_g_per_cm3": 7.72, "volume_Å3_per_atom": 25.69, "magnetic_order": "none", "formation_energy_with_spin_orbit_eV_per_atom": -0.545, "band_gap_with_spin_orbit_eV": 0.0, "states_at_fermi_level_with_spin_orbit_per_eV_per_atom": 0.26, "dimensions_of_bonding": 3, "is_polar": false, "nearest_neighbours_Å": {"Pt–Cl": 2.47, "Pt–Te": 2.58}, "neighbours": {"Pt": "2 Cl at 2.47 Å and 4 Te (2 at 2.58 and 2 at 2.83 Å) [PtCl₂Te₄ octahedron, angles 85 to 94°]", "Te": "4 Pt (2 at 2.58 and 2 at 2.83 Å)", "Cl": "2 Pt at 2.47 Å (93° apart)"}, "shortest_distances_of_other_pairs_Å": {"Pt–Pt": 3.59}, "lowest_mixture_of_other_formulas": [{"formula": "PtTeCl2", "space_group": "P2_1/m", "share_of_atoms": 0.667, "formation_energy_eV_per_atom": -0.63, "structure_is_from": "Alexandria"}, {"formula": "PtTe", "space_group": "R-3m", "share_of_atoms": 0.333, "formation_energy_eV_per_atom": -0.367, "structure_is_from": "the Materials Project"}], "energy_above_that_mixture_meV_per_atom": -30}, "notes_on_the_results": {"notes": ["Through its 4 Te and 2 Cl, Pt shares edges with 6 Pt, and corners with 2 Pt (Pt–Te–Pt 174°).", "The relaxed crystal is itself among the listed phases, one from OQMD.", "No lower state came from starting with parallel or opposed spins. The first, coarse run had moments, which died in the relaxation."], "on_the_method": {"known_error": "On compounds with a large volume per atom in our tests, it missed measured formation enthalpies by 0.06 eV per atom and volumes by 1.7% on average. Its competing phases and elements may have used any of our builds. Put on one zero, their energies agreed within 0.13 meV per atom in nine of ten, but about one magnetic run in fifty ended in another state."}}, "run_times": {"relaxation_and_ground_state": ["The learned potential PET-MAD, first guess at the structure, which DFT may not use (12 atoms): 12 s on 4 vCPUs (Intel Xeon).", "Our DFT code, r²SCAN+rVV10 single point, 5 runs (12 atoms): from 11 s (96 k-points, light settings) to 24 s (96 k-points, spin-polarised, light settings) on 4 vCPUs (AMD EPYC), summing to 77 s.", "Our DFT code, r²SCAN+rVV10 single point, 6 runs: from 7 s (12 atoms, 300 k-points) to 14 s (24 atoms, 4×4×4 k-mesh, spin-polarised, light settings) on 16 vCPUs (AMD EPYC), summing to 60 s.", "Our DFT code, r²SCAN+rVV10 relaxation, 3 runs (12 atoms): from 15 s (300 k-points, 5 steps) to 25 s (175 k-points, spin-polarised, 6 steps) on 16 vCPUs (AMD EPYC), summing to 59 s.", "Our DFT code, r²SCAN+rVV10 single point with band energies (12 atoms, 144 k-points, bands at 98 k-points): 11 s on 16 vCPUs (AMD EPYC).", "Our DFT code, r²SCAN+rVV10 single point with density of states (12 atoms, 64 k-points, 512-point k-mesh for the density of states): 9 s on 16 vCPUs (AMD EPYC).", "Our DFT code, r²SCAN+rVV10+SOC single point with density of states (12 atoms, 64 k-points, 512-point k-mesh for the density of states): 29 s on 16 vCPUs (AMD EPYC).", "Together these used 51 vCPU-minutes."]}}